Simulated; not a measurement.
{"formula": "AuO", "space_group": "C2/c", "property": "relaxed structure and formation energy", "method": {"name": "r²SCAN", "program": "our DFT code", "known_error": "On oxides and halides in our tests, it missed measured formation enthalpies by 0.07 eV per atom and volumes by 1% on average. Its competing phases and elements may have used any of our builds. Put on one zero, their energies agreed within 0.13 meV per atom in nine of ten, but about one magnetic run in fifty ended in another state."}, "notes": ["A learned potential took the relaxation's first steps, and DFT finished it. No distortion of lower symmetry was looked for, except any that an order of spins or orbitals brings, so the crystal may be unstable against one.", "The values with spin–orbit coupling rest on a further run, with no atom moved. All the others leave it out. In our tests on six compounds, our DFT code and VASP differed by 0.01 eV per atom on average in the coupling's effect on the formation energy.", "The hull is built from a list of measured and predicted phases of these elements, in the same method. Most of those were relaxed by a learned potential and then loosely by DFT, which in a few left the potential's cell as it was.", "In our tests the cohesive energies of 22 transition metals missed by 0.4 eV per atom on average, and a compound carries its elements' errors in proportion.", "A label such as Au1 counts that element's sites, in the structure's order.", "The formation energy is relative to fcc Au and O₂ molecules."], "caution": "Some of these results are doubtful; see the notes after them.", "structure": {"cell": {"a": 13.022, "b": 3.833, "c": 5.607, "beta": 113.69}, "sites": [["Au", "4a", 0, 0, 0], ["Au", "4c", 0.25, 0.25, 0], ["O", "8f", 0.1661, 0.0949, 0.627]], "relaxed_in": "r²SCAN", "before_relaxation": {"source": "a calculated one from the Open Quantum Materials Database", "space_group": "C2/c", "cell": {"a": 13.076, "b": 3.793, "c": 5.638, "beta": 113.22}, "sites": [["Au", "4a", 0, 0, 0], ["Au", "4c", 0.25, 0.25, 0], ["O", "8f", 0.1655, 0.1105, 0.6214]]}}, "values": {"formation_energy_eV_per_atom": -0.116, "energy_above_hull_meV_per_atom": 4, "cohesive_energy_eV_per_atom": 3.25, "band_gap_eV": 0.0, "states_at_fermi_level_per_eV_per_atom": 0.19, "unenhanced_sommerfeld_coefficient_mJ_per_K2_per_mol_of_atoms": 0.44, "density_g_per_cm3": 11.04, "volume_Å3_per_atom": 16.02, "magnetic_order": "none", "formation_energy_with_spin_orbit_eV_per_atom": -0.132, "band_gap_with_spin_orbit_eV": 0.0, "states_at_fermi_level_with_spin_orbit_per_eV_per_atom": 0.2, "dimensions_of_bonding": 3, "is_polar": false, "nearest_neighbours_Å": {"Au–O": 2.02}, "neighbours": {"Au1": "2 O at 2.02 Å (180° apart) and 2 Au at 2.80 Å", "Au2": "4 O at 2.02 Å [AuO₄ square]", "O": "3 Au at 2.02 Å"}, "lowest_mixture_of_other_formulas": [{"formula": "Au2O3", "space_group": "Fdd2", "share_of_atoms": 0.833, "formation_energy_eV_per_atom": -0.144, "structure_is_from": "the Materials Project"}, {"formula": "Au", "share_of_atoms": 0.167}], "energy_above_that_mixture_meV_per_atom": 4}, "notes_on_the_results": {"notes": ["The states at the Fermi level are averaged over about 0.1 eV. Its bands overlap so little that this average may be what gives it most of them, so they and the Sommerfeld coefficient are only rough.", "Through its 2 O, Au1 shares corners with 4 Au (Au–O–Au 114 to 118°). Through its 4 O, Au2 shares corners with 8 Au (Au–O–Au 114 to 118°).", "Another structure of this formula, one built by analogy with a form of AgO, in space group P2_1/c, lies 7 meV per atom above the crystal.", "The relaxed crystal is itself among the listed phases, one from OQMD.", "No lower state came from starting with parallel or opposed spins.", "It has no gap, as the valence and conduction bands overlap, by at least 0.18 eV.", "With spin–orbit coupling it has no gap, as the valence and conduction bands overlap by at least 0.18 eV. Without it there is none, as they overlap by at least 0.18 eV. The two overlaps come from different k-points, so a change in them needn't all be the coupling's.", "Its bands, in r²SCAN, touch or overlap only slightly, and that functional can close a real gap."]}, "run_times": {"relaxation_and_ground_state": ["The learned potential PET-MAD, first guess at the structure, which DFT may not use (8 atoms): 13 s on 4 vCPUs (AMD EPYC).", "Our DFT code, r²SCAN single point, 9 runs (8 atoms): from 8 s (64 k-points, spin-polarised) to 18 s (135 k-points, spin-polarised, light settings) on 4 vCPUs (AMD EPYC), summing to 1.8 min.", "Our DFT code, r²SCAN single point, 3 runs: from 8 s (16 atoms, 100 k-points, spin-polarised, light settings) to 15 s (16 atoms, 96 k-points, spin-polarised, light settings) on 16 vCPUs (AMD EPYC), summing to 31 s.", "Our DFT code, r²SCAN relaxation (8 atoms, 320 k-points, 7 steps): 10 s on 16 vCPUs (AMD EPYC).", "Our DFT code, r²SCAN single point with band energies, 2 runs (8 atoms, 360 k-points): 12 s (bands at 414 k-points) and 26 s (bands at 1,744 k-points) on 16 vCPUs (AMD EPYC).", "Our DFT code, r²SCAN single point with band energies (8 atoms, 360 k-points, bands at 39 k-points): 15 s on 4 vCPUs (AMD EPYC).", "Our DFT code, r²SCAN single point with density of states (8 atoms, 135 k-points, 1,080-point k-mesh for the density of states): 9 s on 16 vCPUs (AMD EPYC).", "Our DFT code, r²SCAN+SOC single point with density of states (8 atoms, 135 k-points, 1,080-point k-mesh for the density of states): 21 s on 16 vCPUs (AMD EPYC).", "Our DFT code, r²SCAN+SOC single point with band energies (8 atoms, 135 k-points, bands at 14 k-points): 9 s on 16 vCPUs (AMD EPYC).", "Together these used 40 vCPU-minutes."]}}